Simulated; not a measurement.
{"formula": "GeSi", "crystal": "ordered SiGe", "space_group": "F-43m", "property": "how much a point defect lowers the lattice thermal conductivity", "of": {"defect": "Sr on Ge's site", "site": "4a (0, 0, 0)", "charge": -1, "unpaired_electrons": 1, "masses_amu": {"Sr": 87.6, "Ge": 72.6}, "1e20_per_cm3_as_percent_of_the_atoms": 0.21}, "method": {"programs": "VASP 6.6.1, with our own scripts for the relaxations and force constants", "steps": ["The defect's spin and starting structure were taken from a separate search of ours in VASP, among several structures. By that search's energies in r²SCAN, set against HSE06's band edges, this is its stable charge for Fermi levels from 0.46 to 0.9 eV above the valence-band top, in a gap of 1.09 eV.", "The aim was to relax it in r²SCAN in supercells of 64 and 216 sites, and in HSE06 and PBEsol in 64, in a uniform background charge, and to take its force constants from moving the nearby atoms by ±0.02 Å, for its scattering of phonons. The runs have a cutoff of 420 eV and one k-point, away from Γ, but for r²SCAN's relaxation in the small supercell, which has 4 symmetric ones."], "sites_in_the_supercells": {"small": 64, "large": 216}}, "no_result": "Relaxed in r²SCAN, in the small supercell with 4 symmetric k-points, its highest filled level reaches the lowest empty one of that spin. Its vibrations would then mix those levels, which force constants don't describe.", "structure": {"host": {"cell_in_Å": {"r²SCAN": {"a": 5.553}, "HSE06": {"a": 5.546}, "PBEsol": {"a": 5.56}}, "sites_in_r²SCAN": [["Ge", "4a", 0.0, 0.0, 0.0], ["Si", "4c", 0.25, 0.25, 0.25]], "starting_structure": "a calculated one from the Materials Project"}}, "notes": ["VASP prints its BRMIX warning once in a charged cell's first, rough run, since that starts from neutral atoms' density. That one is harmless."], "run_times": ["r²SCAN relaxation in VASP (64 atoms): 1,164 s on 32 vCPUs (Intel Xeon)."]}